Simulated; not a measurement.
{"step": "cyclo[CH2CHCHCHCH2CHCHCH]* + O* → cyclo[CCHCH2CHCHCHCH2CH]* + OH*", "face": "Rh(111)", "about": "Part of a network of reactions for the thermal atomic layer deposition of Rh on itself. The slab was cut from the crystal at rev-vdW-DF2's lattice (a = 3.811 Å), and is 6.6 Å thick, with its lowest 50% of atoms held. In rev-vdW-DF2's tests of this slab with Cl, CO and an adatom, a finer k-mesh than the energies' moved an energy of adsorption by up to 0.01 eV (0.6%), a wider cell (where the site was the same) by 0.04 eV (2.1%), and more held layers by 0.06 eV (3.0%), where the percentages are of those energies' mean size. The clean slab has no moment in rev-vdW-DF2, but r²SCAN+rVV10 has a magnetic state that is 3 meV an atom lower, which isn't used.", "method": "Plane-wave PAW DFT in our DFT code. rev-vdW-DF2 made the structures and vibrations, from starts that learned potentials proposed, and r²SCAN+rVV10, optB88-vdW and RPBE are single points on those structures. optB88-vdW is close kin to rev-vdW-DF2, so their agreement shows little, and RPBE has no dispersion, so it binds large fragments too weakly. A star marks what is adsorbed. Each fragment is alone in its cell on a clean face, where a film that grows is crowded and rough. Energies are electronic, with no zero-point energy unless they say so. The slab is Rh64, with its lowest 32 atoms held, in a cell of 1.01 nm² by 22.5 Å, with a dipole correction. Its k-mesh is 2×2 shifted for structures and 3×3 shifted for energies, which are extrapolated from a Gaussian smearing of 0.2 eV. Each energy had a search for lower electronic states. rev-vdW-DF2's also tested for a magnet, and the other methods have spin only where it found one. Wavenumbers are with the slab held still, so by the reduced mass the stretch of a bond to one of its atoms is too low, by up to about half where that atom is much the lighter. Reactants and products are each at their lowest found, and apart, from runs that aren't among those timed here. Atoms count as bonded within 1.22 times the sum of their covalent radii plus 0.1 Å, and hollows of different stacking aren't told apart.", "search": "The learned potential PET-MAD began 18 scans and 40 guesses with the bonds half made, and refined the lowest, which it also tried at 24 other places. Another learned potential climbed from 32 copies of the lowest tops. DFT tried 2 of the lowest paths, and a lower one may exist. Moves between sites and conformers are taken to be faster than the step. One calculator jumped between all these structures, which is the likely cause of any warning on its trajectory's energy.", "known_errors": ["Against 15 barriers of small molecules on Ru, Rh, Ir and NiAl, derived from measurements (three are those of functionals that match molecular beams, one of them RPBE), the mean absolute error was 0.41 eV (46% of the mean size) in rev-vdW-DF2, 0.50 (55%) in r²SCAN+rVV10, 0.35 (39%) in optB88-vdW and 0.16 (18%) in RPBE. On average rev-vdW-DF2 put the 7 from the gas 0.56 eV (77%) too low, the 5 splittings on the surface 0.29 eV (31%) too low and the 3 recombinations 0.28 eV (22%) too high. In rev-vdW-DF2, 29 differences between them of over 0.2 eV (0.87 on average) were 58% off, and 86% had the right sign. So rev-vdW-DF2 missed our pass mark (0.2 eV and 25%, with differences under 50% off and 85% right in sign). RPBE met it. Trends between faces are barely tested. No measured case had a halogen, a precursor or a large ligand, or was on Mo or a silicide.", "A random 162 steps were searched again on PET-MAD alone, about three times as hard and from another seed. In rev-vdW-DF2 its top was over 0.1 eV lower (about 14% of a typical barrier) in 24, and that much higher in 11. Only 10 of the lower ones were converged saddles that lead to the products, and those were at most 0.5 eV lower.", "As a test of the program alone, VASP made r²SCAN+rVV10 single points on the same structures for 1099 steps of smaller fragments without spin. Its barriers differed from our DFT code's by a mean 0.004 eV (0.6% of their mean size), and by at most 0.03."], "outcome": "The top is a saddle that was converged on DFT's forces, with a negative curvature along its mode. DFT relaxations from its two sides gave the structures before and after it. Those could stop at 0.05 eV/Å, so either may be a shelf and no true minimum.", "top_above_the_reactants_eV": {"rev-vdW-DF2": 1.54, "r²SCAN+rVV10": 1.61, "optB88-vdW": 1.61, "RPBE": 1.63, "range": "0.09 eV, 6% of their mean size (0.07 eV without RPBE)"}, "reaction_energy_eV": {"rev-vdW-DF2": 0.35, "r²SCAN+rVV10": 0.31, "optB88-vdW": 0.39, "RPBE": 0.41, "range": "0.10 eV, 27% of their mean size (0.08 eV without RPBE)", "signs": "agree"}, "rates": {"about": "By transition-state theory, at kT/h over the highest in free energy of the top and the two sides, with no tunnelling, diffusion or count of equivalent paths. Where two fragments meet, a constant is per site, and is to be multiplied by both coverages. The adsorbate's atoms vibrate harmonically on a rigid slab, with imaginary modes and those under 50 cm⁻¹ raised to that, which understates the entropy of what is loosely bound.", "°C": [200, 300, 400], "forward": {"rev-vdW-DF2_zero_point_change_to_the_top_eV": -0.16, "rev-vdW-DF2_prefactor_over_the_top_at_300_°C_per_s": "8.1e+12", "log10_rate_constant_per_s": {"rev-vdW-DF2": [-1.9, 0.8, 2.6], "r²SCAN+rVV10": [-2.7, 0.1, 2.1], "optB88-vdW": [-2.6, 0.2, 2.1], "RPBE": [-2.9, -0.1, 1.9], "range": [1.0, 0.9, 0.7], "range_without_RPBE": [0.8, 0.7, 0.5]}}, "backward": {"rev-vdW-DF2_zero_point_change_to_the_top_eV": -0.1, "rev-vdW-DF2_prefactor_over_the_top_at_300_°C_per_s": "4.2e+12", "log10_rate_constant_per_s": {"rev-vdW-DF2": [1.1, 3.1, 4.5], "r²SCAN+rVV10": [-0.1, 2.1, 3.7], "optB88-vdW": [0.7, 2.8, 4.3], "RPBE": [0.7, 2.8, 4.2], "range": [1.2, 1.0, 0.8], "range_without_RPBE": [1.2, 1.0, 0.8]}}}, "in_rev-vdW-DF2": {"apart": {"cyclo[CH2CHCHCHCH2CHCHCH]*": "C to 1 Rh (×6)", "O*": "O to 3 Rh", "cyclo[CCHCH2CHCHCHCH2CH]*": "C to 3 Rh; C to 1 Rh (×5)", "OH*": "O to 3 Rh"}, "along_the_path": {"before": {"eV_against_the_top_on_the_structures_mesh": -1.34, "parting_C10–H11_Å": 1.1, "forming_H11–O19_Å": 2.27, "bonded": "C to 1 Rh (×6); O to 3 Rh"}, "top": {"eV_against_the_top_on_the_structures_mesh": 0.0, "parting_C10–H11_Å": 1.48, "forming_H11–O19_Å": 1.25, "bonded": "C to 1 Rh (×5); C to 2 Rh; H to 1 Rh; O to 3 Rh"}, "after": {"eV_against_the_top_on_the_structures_mesh": -0.97, "parting_C10–H11_Å": 2.66, "forming_H11–O19_Å": 0.98, "bonded": "C to 1 Rh (×5); C to 3 Rh; O to 2 Rh"}}, "at_the_top": {"bonds_to_the_slab_Å": {"C1–Rh(s)": [2.22], "C3–Rh(s)": [2.15], "C8–Rh(s)": [2.12], "C10–Rh(s)": [2.19, 2.3], "H11–Rh(s)": [1.95], "C12–Rh(s)": [2.12], "C17–Rh(s)": [2.16], "O19–Rh(s)": [2.06, 2.08, 2.28]}, "own_bonds_Å": {"C1–C3": 1.43, "C3–C5": 1.52, "C5–C8": 1.52, "C8–C10": 1.46, "C10–C12": 1.45, "C12–C14": 1.52, "C1–C17": 1.46, "C14–C17": 1.52, "H11–O19": 1.25}, "bader_charge_e": -0.89, "bader_charges_e": {"C1": -0.1, "C3": -0.08, "C5": 0.06, "C8": -0.06, "C10": -0.31, "C12": -0.09, "C14": 0.06, "C17": -0.07, "O19": -0.88}, "work_function_eV": {"clean": 5.43, "with_it": 4.37}, "d_band_centre_of_the_bonded_atoms_when_clean_eV": -1.77, "largest_move_of_a_slab_atom_Å": 0.17, "wavenumbers_cm-1": "1609i 111 119 149 194 231 258 285 317 327 349 359 392 411 444 510 548 583 642 671 726 771 801 807 841 865 885 910 950 986 1007 1039 1111 1158 1168 1207 1220 1248 1270 1288 1299 1323 1349 1369 1378 1391 1413 1421 2865 2866 2886 2953 2955 2964 2965 2975 2984", "structure_Å": "C1 0.00 0.00 2.13; H2 0.99 -0.48 2.19; C3 -1.10 -0.91 2.27; H4 -0.76 -1.94 2.44; C5 -2.46 -0.67 2.90; H6 -2.34 -0.19 3.89; H7 -2.88 -1.67 3.10; C8 -3.54 0.07 2.11; H9 -4.55 -0.23 2.45; C10 -3.46 1.49 1.83; H11 -4.51 2.53 1.86; C12 -2.38 2.41 2.12; H13 -2.70 3.45 2.20; C14 -1.09 2.20 2.90; H15 -0.72 3.21 3.13; H16 -1.31 1.73 3.88; C17 0.05 1.45 2.23; H18 1.03 1.79 2.61; O19 -4.95 3.64 1.47; Rh(s) -0.89 -0.52 0.16; Rh(s) -3.59 -0.50 0.07; Rh(s) -2.22 1.91 0.06; Rh(s) -4.94 1.82 0.09; Rh(s) 0.43 1.88 0.14; Rh(s) -3.61 4.27 0.01; Rh(s) -6.34 4.21 0.07"}}, "run_times": ["a search for a fragment's poses with the learned potential PET-MAD (82 atoms): 718 s on 16 vCPUs (AMD EPYC).", "a search for a step's saddles with the learned potential PET-MAD (83 atoms): 1,309 s on 16 vCPUs (AMD EPYC).", "rev-vdW-DF2 search for a saddle and its ends in our DFT code, with the learned potential PET-MAD choosing the steps (83 atoms): 523 s on 16 vCPUs (AMD EPYC).", "rev-vdW-DF2 relaxation of a slab in our DFT code (64 atoms): 27 s on 16 vCPUs (AMD EPYC).", "rev-vdW-DF2 single point on a slab in our DFT code, with a search for lower electronic states, 3 runs (64 to 83 atoms): 21 to 355 s each on 16 vCPUs (AMD EPYC, Intel Xeon).", "r²SCAN+rVV10 single point on a slab in our DFT code, with a search for lower electronic states, 2 runs (64 to 83 atoms): 103 to 211 s each on 16 vCPUs (AMD EPYC, Intel Xeon).", "optB88-vdW single point on a slab in our DFT code, with a search for lower electronic states, 2 runs (64 to 83 atoms): 43 to 131 s each on 16 vCPUs (AMD EPYC, Intel Xeon).", "RPBE single point on a slab in our DFT code, with a search for lower electronic states, 2 runs (64 to 83 atoms): 26 to 49 s each on 16 vCPUs (AMD EPYC).", "searches for saddles and their ends with a learned potential, and not DFT (83 atoms): 6 s on one shared H100.", "rev-vdW-DF2 force constants of an adsorbate by finite differences in our DFT code, 4 runs (83 atoms): 367 to 714 s each on 16 vCPUs (AMD EPYC, Intel Xeon)."]}